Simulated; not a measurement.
{"series": "recombinative desorption, as the strain changes (reaction: Cl* + H* → HCl(g); crystal: Si₀.₇₅Ge₀.₂₅; face: (001)-2×1; cover of the other sites: H; at the two atoms of one dimer (Si–Cl and Si–H))", "what_changes": "the strain", "about": "These values are gathered from the members' own records, and the series may have further members that aren't given here. A pair of members is compared in the methods that have both. The methods disagree on it if two put it in opposite orders, each by more than any stated margin, and it's otherwise too close to tell if one is within that margin. Signs are counted likewise. A percentage is null where the mean size is within the margin. Agreement between methods doesn't show that they're right.", "quantities": [{"quantity": "the largest rise on the whole way from the reactants to the products, any desorption included, in eV", "methods_and_checks": ["Plane-wave PAW DFT on slabs in the DFT code, with no zero-point terms. A learned potential proposed the structures, r²SCAN+rVV10 converged them, and any other method is a single point on those. This sort of step missed our check against measurements. Against 6 measured barriers to the desorption of H₂ from Si, Ge and diamond, and of HCl and HBr from Ge, with zero-point terms added and the lowest of our mechanisms for each, r²SCAN+rVV10 was off by 0.33 eV on average (15% of their mean size), and too high in 4. On the same structures the error was 0.34 eV (15%) in HSE06-D3(BJ), 0.43 eV (19%) in rev-vdW-DF2, 0.49 eV (21%) in RPBE. Of 8 differences over 0.3 eV between those cases, r²SCAN+rVV10 had the right sign in 8, and was off by 0.63 eV (39%) on average. Most of the references rest on desorption peaks with an assumed prefactor, and are uncertain by about 15%. The largest misses, on diamond, are each for one mechanism. RPBE has no dispersion term, so can put a state that dispersion binds, as it does a large adsorbed molecule, far too high. The methods' agreement is therefore also counted without it. A value “on a cluster” is a hybrid's on the slab, corrected to the named method on a cluster that is cut from it, and so isn't independent of that hybrid's."], "members": [{"member": "that of growth on Si", "note": "Its own record lists a doubt.", "r²SCAN+rVV10": 3.04, "CCSD(T) on a cluster": 3.02, "HSE06-D3(BJ)": 2.98, "rev-vdW-DF2": 2.76, "RPBE": 2.5, "ωB97M-V": 3.15}, {"member": "none", "note": "No saddle was found.", "r²SCAN+rVV10": 3.04, "CCSD(T) on a cluster": 3.01, "HSE06-D3(BJ)": 2.98, "rev-vdW-DF2": 2.77, "RPBE": 2.46, "ωB97M-V": 3.16}], "agreement": {"margin": 0.03, "all methods but CCSD(T) on a cluster and RPBE": {"on_each_member's_sign": {"agree": 2, "disagree": 0}, "on_each_pair's_order": {"agree": 0, "disagree": 0, "too_close_to_tell": 1}}, "all methods": {"on_each_member's_sign": {"agree": 2, "disagree": 0}, "on_each_pair's_order": {"agree": 0, "disagree": 0, "too_close_to_tell": 1}}, "HSE06-D3(BJ) against r²SCAN+rVV10": {"on_each_member's_sign": {"agree": 2, "disagree": 0}, "on_each_pair's_order": {"agree": 0, "disagree": 0, "too_close_to_tell": 1}, "mean_difference": -0.06, "mean_absolute_difference_as_percent_of_the_mean_size": 2.0, "mean_absolute_difference_in_changes_between_members_as_percent_of_their_mean_size": null}, "rev-vdW-DF2 against r²SCAN+rVV10": {"on_each_member's_sign": {"agree": 2, "disagree": 0}, "on_each_pair's_order": {"agree": 0, "disagree": 0, "too_close_to_tell": 1}, "mean_difference": -0.275, "mean_absolute_difference_as_percent_of_the_mean_size": 9.0, "mean_absolute_difference_in_changes_between_members_as_percent_of_their_mean_size": null}, "ωB97M-V against r²SCAN+rVV10": {"on_each_member's_sign": {"agree": 2, "disagree": 0}, "on_each_pair's_order": {"agree": 0, "disagree": 0, "too_close_to_tell": 1}, "mean_difference": 0.115, "mean_absolute_difference_as_percent_of_the_mean_size": 3.8, "mean_absolute_difference_in_changes_between_members_as_percent_of_their_mean_size": null}, "CCSD(T) on a cluster against r²SCAN+rVV10": {"on_each_member's_sign": {"agree": 2, "disagree": 0}, "on_each_pair's_order": {"agree": 0, "disagree": 0, "too_close_to_tell": 1}, "mean_difference": -0.025, "mean_absolute_difference_as_percent_of_the_mean_size": 0.8, "mean_absolute_difference_in_changes_between_members_as_percent_of_their_mean_size": null}, "RPBE against r²SCAN+rVV10": {"on_each_member's_sign": {"agree": 2, "disagree": 0}, "on_each_pair's_order": {"agree": 0, "disagree": 0, "too_close_to_tell": 1}, "mean_difference": -0.56, "mean_absolute_difference_as_percent_of_the_mean_size": 18.4, "mean_absolute_difference_in_changes_between_members_as_percent_of_their_mean_size": null}}}, {"quantity": "the reaction energy, in eV", "methods_and_checks": ["Plane-wave PAW DFT on slabs in the DFT code, with no zero-point terms. A learned potential proposed the structures, r²SCAN+rVV10 converged them, and any other method is a single point on those. This sort of step missed our check against measurements. Against 6 measured barriers to the desorption of H₂ from Si, Ge and diamond, and of HCl and HBr from Ge, with zero-point terms added and the lowest of our mechanisms for each, r²SCAN+rVV10 was off by 0.33 eV on average (15% of their mean size), and too high in 4. On the same structures the error was 0.34 eV (15%) in HSE06-D3(BJ), 0.43 eV (19%) in rev-vdW-DF2, 0.49 eV (21%) in RPBE. Of 8 differences over 0.3 eV between those cases, r²SCAN+rVV10 had the right sign in 8, and was off by 0.63 eV (39%) on average. Most of the references rest on desorption peaks with an assumed prefactor, and are uncertain by about 15%. The largest misses, on diamond, are each for one mechanism. RPBE has no dispersion term, so can put a state that dispersion binds, as it does a large adsorbed molecule, far too high. The methods' agreement is therefore also counted without it. A value “on a cluster” is a hybrid's on the slab, corrected to the named method on a cluster that is cut from it, and so isn't independent of that hybrid's."], "members": [{"member": "that of growth on Si", "note": "Its own record lists a doubt.", "r²SCAN+rVV10": 3.04, "CCSD(T) on a cluster": 3.02, "HSE06-D3(BJ)": 2.98, "rev-vdW-DF2": 2.76, "RPBE": 2.45, "ωB97M-V": 3.15}, {"member": "none", "r²SCAN+rVV10": 3.04, "CCSD(T) on a cluster": 3.01, "HSE06-D3(BJ)": 2.98, "rev-vdW-DF2": 2.77, "RPBE": 2.46, "ωB97M-V": 3.16}], "agreement": {"margin": 0.03, "all methods but CCSD(T) on a cluster and RPBE": {"on_each_member's_sign": {"agree": 2, "disagree": 0}, "on_each_pair's_order": {"agree": 0, "disagree": 0, "too_close_to_tell": 1}}, "all methods": {"on_each_member's_sign": {"agree": 2, "disagree": 0}, "on_each_pair's_order": {"agree": 0, "disagree": 0, "too_close_to_tell": 1}}, "HSE06-D3(BJ) against r²SCAN+rVV10": {"on_each_member's_sign": {"agree": 2, "disagree": 0}, "on_each_pair's_order": {"agree": 0, "disagree": 0, "too_close_to_tell": 1}, "mean_difference": -0.06, "mean_absolute_difference_as_percent_of_the_mean_size": 2.0, "mean_absolute_difference_in_changes_between_members_as_percent_of_their_mean_size": null}, "rev-vdW-DF2 against r²SCAN+rVV10": {"on_each_member's_sign": {"agree": 2, "disagree": 0}, "on_each_pair's_order": {"agree": 0, "disagree": 0, "too_close_to_tell": 1}, "mean_difference": -0.275, "mean_absolute_difference_as_percent_of_the_mean_size": 9.0, "mean_absolute_difference_in_changes_between_members_as_percent_of_their_mean_size": null}, "ωB97M-V against r²SCAN+rVV10": {"on_each_member's_sign": {"agree": 2, "disagree": 0}, "on_each_pair's_order": {"agree": 0, "disagree": 0, "too_close_to_tell": 1}, "mean_difference": 0.115, "mean_absolute_difference_as_percent_of_the_mean_size": 3.8, "mean_absolute_difference_in_changes_between_members_as_percent_of_their_mean_size": null}, "CCSD(T) on a cluster against r²SCAN+rVV10": {"on_each_member's_sign": {"agree": 2, "disagree": 0}, "on_each_pair's_order": {"agree": 0, "disagree": 0, "too_close_to_tell": 1}, "mean_difference": -0.025, "mean_absolute_difference_as_percent_of_the_mean_size": 0.8, "mean_absolute_difference_in_changes_between_members_as_percent_of_their_mean_size": null}, "RPBE against r²SCAN+rVV10": {"on_each_member's_sign": {"agree": 2, "disagree": 0}, "on_each_pair's_order": {"agree": 0, "disagree": 0, "too_close_to_tell": 1}, "mean_difference": -0.585, "mean_absolute_difference_as_percent_of_the_mean_size": 19.2, "mean_absolute_difference_in_changes_between_members_as_percent_of_their_mean_size": null}}}]}